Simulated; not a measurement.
{"formula": "C9H6S2", "space_group": "P-1", "property": "Bader charges", "method": {"name": "r²SCAN+rVV10, with Bader's analysis of the density", "program": "our DFT code", "known_error": "In our tests on over 100 crystals, our DFT code's and VASP's mean charges of an element differed by 0.01 e in the median, and by about 0.3 e at most, in perchlorates, where our DFT code's match a calculation with all the electrons."}, "notes": ["Sites are numbered by element in the order of the structure's list, and are given only where an element's atoms differ by 0.05 e or more.", "A Bader charge is not an oxidation state: in a salt it's usually smaller, and in an alloy it also counts how the atoms share the space.", "Our own script averages the atoms' charges, and gives any maximum of the density on a bond between two like atoms of a non-metal or metalloid to those atoms."], "caution": "The crystal's structure or ground state is in some doubt; see the notes after the results.", "values": {"mean_charges_e": {"C": -0.09, "H": 0.08, "S": 0.18}, "charges_of_unlike_sites_e": {"C1": -0.02, "C2": -0.03, "C3": -0.22, "C4": -0.51, "C5": -0.02, "C6": 0.02, "C7": 0.01, "C8": -0.03, "C9": -0.03, "S1": 0.31, "S2": 0.05}, "mean_basin_volumes_Å3": {"C": 10.5, "H": 6.4, "S": 28.0}}, "structure": {"cell": {"a": 7.356, "b": 7.534, "c": 8.162, "alpha": 84.16, "beta": 67.63, "gamma": 65.37}, "sites": [["C", "2i", 0.2073, 0.0368, 0.2456], ["C", "2i", 0.2239, 0.8599, 0.3204], ["C", "2i", 0.2284, 0.055, 0.0677], ["C", "2i", 0.2477, 0.2527, 0.76], ["C", "2i", 0.2602, 0.6998, 0.2207], ["C", "2i", 0.2664, 0.8947, 0.9646], ["C", "2i", 0.2787, 0.0715, 0.6914], ["C", "2i", 0.281, 0.7179, 0.0453], ["C", "2i", 0.289, 0.9086, 0.7829], ["H", "2i", 0.1768, 0.1621, 0.3232], ["H", "2i", 0.208, 0.8452, 0.4581], ["H", "2i", 0.2712, 0.5629, 0.2819], ["H", "2i", 0.2989, 0.0677, 0.553], ["H", "2i", 0.3092, 0.5961, 0.9651], ["H", "2i", 0.317, 0.7776, 0.7148], ["S", "2i", 0.2065, 0.28, 0.9807], ["S", "2i", 0.2489, 0.4436, 0.637]], "relaxed_in": "r²SCAN+rVV10", "starting_structure": "a measured one from the Crystallography Open Database"}, "ground_state": {"method": "r²SCAN+rVV10", "program": "our DFT code", "energy_above_hull_meV_per_atom": 180, "magnetic_order": "none"}, "notes_on_the_results": {"notes": ["The remaining notes are on the crystal's structure and ground state.", "In our tests on crystals of molecules, so narrow a gap in r²SCAN+rVV10 was typically 25 to 40% narrower than HSE06's, which may itself be too narrow."]}, "run_times": {"this_property": ["Our DFT code, r²SCAN+rVV10 single point with Bader charges (34 atoms, 120 k-points): 29 s on 16 vCPUs (AMD EPYC)."]}}